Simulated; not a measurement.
{"formula": "Zr7Co2Pd2", "space_group": "Imm2", "property": "orbital make-up of the electronic states", "method": {"name": "r²SCAN, with Löwdin's projections of the states", "program": "our DFT code", "known_error": "In our tests on 61 crystals, our DFT code and VASP agreed within 0.05 eV on a centre and 1 point on a share nine times in ten, but another choice of orbitals often changes a share by 10 to 60% of itself, and typically moves a centre by 0.1 eV, or by 0.3 for an early metal's d and 0.7 for a metal's p."}, "notes": ["Our DFT code projects the states on free atoms' orbitals, made orthogonal by Löwdin's method, and our own script averages over energy, so counts and shares are approximate.", "A shell's centre is the mean energy of the middle 80% of its filled states, over all its element's atoms, and its marks are the means around their 10% and 90% points. Its count includes its share of the bonds, so a formally empty shell has one too.", "Energies are from the Fermi level, and states are counted down to −12 eV, or −17 for Zr 4d. A shell may have gaps between its marks, so its centre is a mean and needn't be a level. Weight in a distant band can pull a mark far out, and the centre too.", "Densities of states are of both spins, and are converged to about 5%, except beside narrow peaks and in dips. Those at the Fermi level are averaged over about 0.1 eV, so beside a steep edge they take in its tail.", "The rest of the states lies in shells that aren't named, such as most elements' outer s, or in no orbital, as between the atoms. Most metals' empty p shells aren't projected on, so their neighbours' counts and shares take in part of that weight.", "The remaining notes are on the crystal's structure and ground state.", "r²SCAN puts the magnetic metals Cr, Fe and Co too low in energy beside many of their compounds, so one that has been made can seem unstable, most of all where that element is among its competing phases."], "values": {"filled_shells": {"Zr 4d": {"electrons_per_atom": 3.0, "centre_eV": -1.84, "lower_mark_eV": -4.0, "upper_mark_eV": -0.3}, "Co 3d": {"electrons_per_atom": 7.9, "centre_eV": -2.1, "lower_mark_eV": -2.9, "upper_mark_eV": -1.0}, "Pd 4d": {"electrons_per_atom": 9.2, "centre_eV": -3.87, "lower_mark_eV": -4.5, "upper_mark_eV": -2.6}}, "states_at_the_fermi_level_per_eV_per_atom": 0.9, "mean_states_per_eV_per_atom_in_ranges_from_the_fermi_level": {"−1.5 to 0 eV": 0.92, "−0.3 to 0 eV": 1.03, "0 to 0.3 eV": 0.85, "0 to 1.5 eV": 1.0}, "shares_at_the_fermi_level_percent": {"Zr 4d": 68, "Co 3d": 11, "Pd 4d": 4, "the rest": 17}, "states_at_the_fermi_level_per_eV_per_atom_of_its_element": {"Zr 4d": 0.96, "Co 3d": 0.57, "Pd 4d": 0.19}}, "structure": {"cell": {"a": 3.341, "b": 14.22, "c": 9.043}, "sites": [["Zr", "2a", 0, 0, 0], ["Zr", "4d", 0, 0.1318, 0.3938], ["Zr", "4d", 0, 0.3112, 0.6108], ["Zr", "4d", 0, 0.3717, 0.2558], ["Co", "4d", 0, 0.2286, 0.9125], ["Pd", "2a", 0, 0, 0.6188], ["Pd", "2b", 0, 0.5, 0.7583]], "relaxed_in": "r²SCAN", "starting_structure": "a calculated one from the Alexandria database"}, "ground_state": {"method": "r²SCAN", "program": "our DFT code", "energy_above_hull_meV_per_atom": 89, "magnetic_order": "none"}, "notes_on_the_results": {"notes": ["Within 1.5 eV of the Fermi level the density of states, per eV and atom and averaged over about 0.1 eV, is highest (1.51) at +1.45 eV. Within 1.5 eV of the Fermi level it is lowest (0.69) at −1.20 eV."]}, "run_times": {"this_property": ["Our DFT code, r²SCAN single point with density of states (11 atoms, 11×11×11 k-mesh, 21×21×21 k-mesh for the density of states): 6.1 min on 16 vCPUs (Intel Xeon)."]}}